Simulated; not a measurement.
{"formula": "Ge2TeSe", "space_group": "Pm", "property": "surface energy and work function", "of": {"face": "(1 0 0)", "terminations": ["half a plane of Ge, with Se at 0.29 Å beneath it as cut", "half a plane of Ge, with Te at 1.95 Å beneath it as cut"]}, "method": {"name": "r²SCAN+rVV10 on a slab", "program": "dft", "known_error": "In our r²SCAN tests, work functions were 0.2 eV too low on average and up to 0.7 (37 faces of 16 crystals), and five elements' mean surface energies within 21% of measurement; compounds' are untested."}, "notes": ["The surface stress is rough: in our test on one face of a metal, it went from 0.8 to 1.9 N/m with the mesh and the thickness.", "The cut leaves half of one plane on each side, and a face that ends in a whole plane can have very different values.", "The slab's two sides differ, so its energy and stress are their means, and any pair of numbers is in the order of the terminations.", "The slab is bare and stoichiometric. A learned potential (PET-OMat) chose its cut and starting positions, from which r²SCAN+rVV10 relaxed it, with its middle held. A reconstruction may have been missed, and no other thickness was tried.", "The values leave out spin–orbit coupling."], "caution": "Some of these results are doubtful; see the notes after them.", "values": {"mean_surface_energy_J_per_m2": 0.56, "work_function_eV": [5.17, 4.32], "mean_tensile_surface_stress_averaged_over_directions_N_per_m": 0.5, "outer_atoms_move_out_from_slab_middle_A": [{"Ge": -0.4}, {"Ge": -0.85}]}, "structure": {"cell": {"a": 4.276, "b": 4.045, "c": 5.91, "beta": 94.32}, "sites": [["Ge", "1a", 0, 0, 0], ["Ge", "1b", 0.4645, 0.5, 0.4688], ["Te", "1a", 0.9223, 0, 0.5162], ["Se", "1b", 0.3965, 0.5, 0.03]], "relaxed_in": "r²SCAN+rVV10", "starting_structure": "an ordered model of a disordered alloy, made by putting other elements into a structure from the Materials Project or the Crystallography Open Database and relaxing it with the learned potential PET-OMat", "slab": {"atoms": 32, "thickness_A": 17.1, "surface_cell": {"a": 7.16, "b": 7.16, "gamma": 68.8}}}, "ground_state": {"method": "r²SCAN+rVV10", "program": "dft", "energy_above_hull_meV_per_atom": 58, "magnetic_order": "none"}, "notes_on_the_results": {"notes": ["Relaxing moves Ge atoms by up to 1.5 Å, so the values are of a face that has rearranged, and may no longer end as it was cut.", "The cut breaks 8.4 Ge–Te (2.81 to 3.10 Å) and 2.1 Ge–Se (2.59 Å) bonds per nm², besides 10.5 Ge–Se (3.29 to 3.35 Å) contacts, for the two new faces together.", "Another cut of this face gives 0.56 J/m², as the mean of its two sides.", "Another cut of this face gives 0.53 J/m², as the mean of its two sides.", "The remaining notes are on the crystal's structure and ground state.", "The ground state's bands, in r²SCAN+rVV10, touch or overlap only slightly, and that functional can close a real gap."]}, "run_times": {"this_property": ["The learned potential PET-OMat, first guess at the structure, which DFT may not use (4 atoms): 9 s on 4 vCPUs (AMD EPYC).", "The learned potential PET-OMat, screening and relaxations of candidate slabs, 3 runs (at most 128 atoms): from 35 s (1 face) to 91 s (13 faces) on 16 vCPUs (Intel Xeon), summing to 2.7 min.", "r²SCAN+rVV10 relaxation in a fixed cell, 6 runs (cell with vacuum): from 29 s (12 atoms, 81 k-points, 8 steps) to 1.9 min (32 atoms, 35 k-points, 5 steps) on 16 vCPUs (AMD EPYC), summing to 7.5 min.", "r²SCAN+rVV10 single point, 10 runs: from 16 s (12 atoms, 182 k-points, cell with vacuum) to 95 s (32 atoms, 70 k-points, cell with vacuum) on 16 vCPUs (AMD EPYC), summing to 7.1 min.", "r²SCAN+rVV10 single point with band energies, 2 runs (32 atoms, 70 k-points, bands at 29 k-points, cell with vacuum): 98 s to 2.2 min each on 16 vCPUs (AMD EPYC).", "Together these used 5.6 vCPU-hours.", "These runs were for 6 cuts of its faces together."]}}